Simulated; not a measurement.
{"formula": "HfFeGa2", "space_group": "Pnma", "property": "electric field gradients and quadrupole couplings", "method": {"name": "r²SCAN", "program": "dft", "known_error": "In our tests on 74 crystals, none a known magnet or with a U, 83 quadrupole couplings lay typically 10% from the measured ones, but small ones can be far off, and in four salts with nearly degenerate d orbitals Fe's Mössbauer splittings were mostly 1.6 to 3 times too large."}, "notes": ["The gradients are for atoms at rest. Vzz is the tensor's principal value of largest size. A coupling is the size of eQVzz/h, for the isotope's tabulated quadrupole moment Q (Stone, IAEA, INDC(NDS)-0833, 2021). A site's number counts its element's sites in the structure's order.", "Spin–orbit coupling is left out, which can move the gradients at and beside Hf. In our tests it moved some heavy elements' by next to nothing, and Bi's in Bi₂Se₃ by over half.", "The remaining notes are on the crystal's structure and ground state.", "r²SCAN puts the magnetic metals Cr, Fe and Co too low in energy beside many of their compounds, so one that has been made can seem unstable, most of all where that element is among its competing phases.", "r²SCAN can give a metal moments that are too large, or that the real one lacks, and can choose the wrong order."], "caution": "Some of these results are doubtful; see the notes after them.", "values": {"sites": {"Hf1": {"Vzz_1e21_V_per_m2": 7.47, "asymmetry": 0.55, "isotope": "177Hf", "quadrupole_coupling_size_MHz": 608, "highest_NQR_line_MHz": 126}, "Hf2": {"Vzz_1e21_V_per_m2": 17.1, "asymmetry": 0.16, "isotope": "177Hf", "quadrupole_coupling_size_MHz": 1394, "highest_NQR_line_MHz": 298}, "Fe1": {"Vzz_1e21_V_per_m2": 4.77, "asymmetry": 0.2}, "Fe2": {"Vzz_1e21_V_per_m2": 2.14, "asymmetry": 0.39}, "Ga1": {"Vzz_1e21_V_per_m2": 10.1, "asymmetry": 0.98, "isotope": "69Ga", "quadrupole_coupling_size_MHz": 41.7, "highest_NQR_line_MHz": 24.0}, "Ga2": {"Vzz_1e21_V_per_m2": -8.3, "asymmetry": 0.33, "Vzz_axis": "along b", "isotope": "69Ga", "quadrupole_coupling_size_MHz": 34.3, "highest_NQR_line_MHz": 17.5}, "Ga3": {"Vzz_1e21_V_per_m2": -8.9, "asymmetry": 0.48, "Vzz_axis": "along b", "isotope": "69Ga", "quadrupole_coupling_size_MHz": 36.8, "highest_NQR_line_MHz": 19.1}, "Ga4": {"Vzz_1e21_V_per_m2": 7.12, "asymmetry": 0.96, "isotope": "69Ga", "quadrupole_coupling_size_MHz": 29.4, "highest_NQR_line_MHz": 16.8}, "Ga5": {"Vzz_1e21_V_per_m2": 6.79, "asymmetry": 0.78, "Vzz_axis": "along b", "isotope": "69Ga", "quadrupole_coupling_size_MHz": 28.1, "highest_NQR_line_MHz": 15.4}}}, "structure": {"cell": {"a": 9.828, "b": 8.416, "c": 8.928}, "sites": [["Hf", "4c", 0.1798, 0.25, 0.1611], ["Hf", "8d", 0.0455, 0.5277, 0.6697], ["Fe", "4a", 0, 0, 0], ["Fe", "8d", 0.2471, 0.0017, 0.9187], ["Ga", "4c", 0.0942, 0.25, 0.8562], ["Ga", "4c", 0.1308, 0.25, 0.4834], ["Ga", "4c", 0.3816, 0.25, 0.9317], ["Ga", "4c", 0.3942, 0.25, 0.3889], ["Ga", "8d", 0.1834, 0.5831, 0.1701]], "relaxed_in": "r²SCAN", "starting_structure": "a measured one from the Crystallography Open Database"}, "ground_state": {"method": "r²SCAN", "program": "dft", "energy_above_hull_meV_per_atom": 3, "magnetic_order": "antiferromagnetic"}, "notes_on_the_results": {"notes": ["By Löwdin's projections, Ga1's p orbital along the axis of Vzz holds 0.59 electrons, and the two across it 0.86 each on average; Ga2's p orbital along the axis of Vzz holds 0.95 electrons, and the two across it 0.75 each on average; Ga3's p orbital along the axis of Vzz holds 0.95 electrons, and the two across it 0.74 each on average. These counts move charge from anions to cations, so they compare only between sites with like neighbours, and to about 0.03 electron. In our tests such counts followed large changes of a gradient, but not always those of about 10%.", "At Hf1, Hf2, Fe1 and Fe2, a coarser mesh of k-points may change the gradient by up to a quarter, or by 0.04 × 10²¹ V/m² where it is small.", "The gradients are those of the magnetic state, whose order, uneven filling of the orbitals or slight distortion can give a site a gradient or an asymmetry that the structure's symmetry forbids. Where it makes a site's atoms differ, the largest is given. Vzz runs from −8.30 to −7.92 at Ga2, from −8.90 to −8.27 at Ga3, from ±6.74 to 7.12 at Ga4, from +6.34 to +6.79 at Ga5 and from +1.60 to +2.14 at Fe2. An NQR line leaves out the hyperfine field of that order, which would split it.", "Where the asymmetry is near 1, Vzz's sign and axis say little.", "The remaining notes are on the crystal's structure and ground state.", "In its magnetic order, a distortion shifts atoms by up to 0.02 Å, which is averaged out in the structure that is given."]}, "run_times": {"this_property": ["r²SCAN single point with electric field gradients, 2 runs (96 atoms, spin-polarised): 13 min (48 k-points) and 25 min (72 k-points) on 32 vCPUs.", "r²SCAN single point (96 atoms, 64 k-points, spin-polarised): 54 min on 32 vCPUs (Intel Xeon).", "Together these used 49 vCPU-hours."]}}